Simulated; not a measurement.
{"compound": "Hf2(acac)2(OiPr)6", "formula": "C28H56Hf2O10", "g_per_mol": 909.7, "ligands_with_charges_guessed_from_their_bond_lengths": {"acac": "CC(=O)C=C(C)[O-], bound by 2 O in the start", "OiPr": "CC(C)[O-], bound 4 by 1 O, 2 by 1 O to 2 metal atoms in the start"}, "crystal": "This packing is hypothetical. The start is the measured structure of Zr2(acac)2(OiPr)6 (at 295 K, Spijksma et al., 2004, doi:10.1039/b406012a; COD 7111333), with its Zr replaced by Hf. A real crystal of the compound, if there is one, may pack or join in another way, which would probably make it less volatile. As it's used here, it's in P-1 and is made of molecules, with 1 C28H56Hf2O10 in a primitive cell.", "method": "Plane-wave PAW DFT in VASP 6.6.1, at 520 eV, without spin–orbit coupling. rev-vdW-DF2 relaxed the crystal, with its cell and in its starting symmetry unless a mode at Γ proved clearly unstable, and the free molecule. r²SCAN-D4, r²SCAN+rVV10 and, in all but the dearest crystals, PBE0-D4 are single points on those structures. The compound is taken to stay this crystal and to evaporate whole: melting, other crystal forms, the loss of a ligand and decomposition weren't calculated, so a value doesn't show that it can be sublimed. Each molecule is in a cube that keeps it over 9 Å from its images, with a dipole correction. The crystal's k-mesh is 2×2×2 for its energies, in a primitive cell of 9.3×9.6×11.7 Å. PBE0's exact exchange is cut off at 7 Å in both phases. No other size of molecule was tried in the vapour. Every method shares rev-vdW-DF2's harmonic vibrations. The crystal has no thermal expansion or disorder, which overstates the entropy of sublimation and the pressure. The gas is ideal, with one conformer and any mirror image. Above its melting point the real pressure is the liquid's, which is lower. The vibrations come from finite differences, of 0.007 Å in the gas and 0.007 Å in the crystal, in a cell of 192 atoms at one k-point, with Phonopy and no dipole–dipole correction. Imaginary modes count as real, and none as under 8 cm⁻¹. By our own approximation, each group that can turn has a weak further spring, so that its entropy tends to a free rotor's and doesn't grow without limit.", "known_errors": ["In a check against measurements, rev-vdW-DF2 met our marks for enthalpies and temperatures, but missed our mark for changes between like compounds. They're mostly halides, carbonyls, cyclopentadienyls and β-diketonates, with no amide or alkoxide. Some vibrations, single points and gases' shapes were redone after its first scores.", "On 69 measured crystals the enthalpy's mean error was 13% in rev-vdW-DF2, 13% in r²SCAN-D4, 19% in r²SCAN+rVV10 and 11% in PBE0-D4, with biases of +8%, +3%, +17% and +3%. Part of that is the measurements', as two of one compound differ by 13% on average, in the 39 that have several. In rev-vdW-DF2 the change between 92 like pairs was off by 14 kJ/mol (81% of its mean size), with the right sign in 40 of the 53 changes of 10 kJ/mol or more.", "On 29, the kelvins at which a measured pressure is reached were off by 8%, 12%, 8% and 12%, in that order of methods, and the pressures by a mean 1.0, 1.6, 1.0 and 1.7 powers of ten. For the 16 metal-organics, hypothetical packings included, log10 of the calculated pressure over the measured one averaged +1.2, +1.9, +0.1 and +2.4, and 9 M(acac)3's entropies of sublimation were 12 to 20% too high, which r²SCAN+rVV10's high enthalpies offset.", "Hypothetical packings were off by 24% in 25 enthalpies and 15% in 6 temperatures, in rev-vdW-DF2. The worst temperature, ZrBr4's, was off by -44%.", "A second DFT program, our DFT code, repeated 44 early crystals' static energies on the same structures. It differed by a mean 1.5% in r²SCAN+rVV10, but was always lower in rev-vdW-DF2: by 4 to 7% for compounds with carbon, and by up to 18% for halides.", "In small crystals, 680 eV (six tested) or finer grids (five) moved the static energies by 0.6% at most. Another 3 Å on the least vacuum and the mesh's least repeat (eleven) moved them by up to 0.3%, or 2% in SbI3. A larger cell for the vibrations moved six crystals' entropies by up to 1.6%, and their lowest optical modes by up to 7%, but in 39 whose first cell had forces of over 0.04 eV/Å it moved the entropy by up to 6%, and in 17 of those a low mode by 10 to 58%. ", "For a random 30 early molecules of over 35 atoms, a longer search of the gas's shapes, from another seed, gained at most 0.6 kJ/mol (0.3% of the static energy). "], "spin": {"net_unpaired_electrons": "0", "about": "No other spin of the crystal's own molecule was calculated. The monomer's spin was chosen separately."}, "sublimation": [{"change": "Hf2(acac)2(OiPr)6, crystal → Hf2(acac)2(OiPr)6, gas", "static_energy_kJ_per_mol": {"rev-vdW-DF2": 167.3, "r²SCAN-D4": 144.1, "r²SCAN+rVV10": 174.7, "PBE0-D4": 135.5, "range": "39.2 kJ/mol, 25% of their mean size"}, "enthalpy_at_298_K_kJ_per_mol": {"rev-vdW-DF2": 165.1, "r²SCAN-D4": 141.8, "r²SCAN+rVV10": 172.5, "PBE0-D4": 133.3, "range": "39.2 kJ/mol, 26% of their mean size"}, "entropy_at_298_K_and_1_bar_J_per_mol_K": 337, "zero_point_change_kJ_per_mol": -4.6}, {"change": "1/2 Hf2(acac)2(OiPr)6, crystal → HfC14H28O5 (the monomer), gas", "static_energy_kJ_per_mol": {"rev-vdW-DF2": 181.4, "r²SCAN-D4": 169.2, "r²SCAN+rVV10": 192.2, "PBE0-D4": 156.0, "range": "36.2 kJ/mol, 21% of their mean size"}, "enthalpy_at_298_K_kJ_per_mol": {"rev-vdW-DF2": 177.8, "r²SCAN-D4": 165.7, "r²SCAN+rVV10": 188.6, "PBE0-D4": 152.4, "range": "36.2 kJ/mol, 21% of their mean size"}, "entropy_at_298_K_and_1_bar_J_per_mol_K": 301, "zero_point_change_kJ_per_mol": -5.0}], "vapour_pressure_over_the_crystal": {"°C": [25, 100, 150, 200], "log10_Pa": {"r²SCAN-D4": [-2.3, 2.7, 5.0, 6.9], "r²SCAN+rVV10": [-7.6, -1.6, 1.3, 3.5], "PBE0-D4": [-0.8, 3.9, 6.1, 7.8]}, "K_at_which_it_is_133_Pa_(1_Torr)": {"rev-vdW-DF2": 422, "r²SCAN-D4": 362, "r²SCAN+rVV10": 441, "PBE0-D4": 340, "range": "101 K, 26% of their mean size"}, "share_of_the_molecules_there": {"Hf2(acac)2(OiPr)6": {"rev-vdW-DF2": 1.0, "r²SCAN-D4": 1.0, "r²SCAN+rVV10": 1.0, "PBE0-D4": 1.0}, "HfC14H28O5 (the monomer)": {"rev-vdW-DF2": 0.00036, "r²SCAN-D4": 5e-06, "r²SCAN+rVV10": 0.00016, "PBE0-D4": 1.6e-05}}}, "parts_of_the_first_static_energy_kJ_per_mol": {"parting_the_rigid_molecules_in_rev-vdW-DF2": 174.0, "their_relaxing_in_the_gas_in_rev-vdW-DF2": -6.7, "the_D4_term_of_r²SCAN-D4": 106.4, "the_D4_term_of_PBE0-D4": 168.6}, "in_rev-vdW-DF2": {"mean_bonds_Å": {"relaxed_crystal": {"Hf–O": 2.083, "Hf to Hf (bridged, and perhaps no bond)": 3.442}, "gas": {"Hf–O": 2.083, "Hf to Hf (bridged, and perhaps no bond)": 3.441}}, "crystal": {"density_g_per_cm3": 1.708, "short_contacts_between_molecules_Å": {"H···H": 2.17, "C···H": 2.86, "C···C": 3.61}, "lowest_optical_modes_at_Γ_cm-1": "25 34 35 38 42 45 46 48 55 58 65 66", "space_group": "P-1", "hall_symbol": "-P 1", "cell_Å_and_degrees": [9.314, 9.608, 11.662, 93.608, 111.19, 111.179], "fractional_sites": "Hf 0.8832 0.9590 0.8397; O 0.6149 0.8790 0.7507; O 0.8004 0.7259 0.8692; O 0.9023 0.8862 0.6893; O 0.9110 0.1656 0.8228; O 0.8766 0.0028 0.0250; C 0.5021 0.6321 0.7909; C 0.4872 0.7543 0.7358; C 0.6588 0.6249 0.8576; C 0.3171 0.7464 0.6521; C 0.6647 0.4941 0.9206; C 0.7559 0.6260 0.5689; C 0.7707 0.8507 0.4645; C 0.9884 0.3287 0.6887; C 0.6968 0.2376 0.6899; C 0.6839 0.9318 0.1269; C 0.7982 0.2015 0.0891; C 0.8619 0.7922 0.5745; C 0.8855 0.2853 0.7677; C 0.7419 0.0309 0.0415; H 0.3866 0.5353 0.7782; H 0.3057 0.8522 0.6801; H 0.2123 0.6466 0.6530; H 0.3081 0.7405 0.5549; H 0.7618 0.4605 0.9116; H 0.7035 0.5343 0.0224; H 0.5420 0.3947 0.8832; H 0.7273 0.5502 0.4813; H 0.6353 0.6152 0.5719; H 0.8234 0.5876 0.6503; H 0.8500 0.9701 0.4698; H 0.6524 0.8461 0.4681; H 0.7397 0.7806 0.3733; H 0.9758 0.4258 0.6470; H 0.9452 0.2298 0.6124; H 0.1230 0.3604 0.7481; H 0.6262 0.2024 0.7488; H 0.6479 0.1385 0.6121; H 0.6719 0.3321 0.6506; H 0.6466 0.8107 0.0868; H 0.7872 0.9651 0.2216; H 0.5742 0.9429 0.1354; H 0.8483 0.2662 0.0274; H 0.6906 0.2247 0.0892; H 0.8986 0.2420 0.1856; H 0.9822 0.7997 0.5708; H 0.9330 0.3867 0.8447; H 0.6365 0.9939 0.9471"}, "gas": {"Hf2(acac)2(OiPr)6": {"search": "The learned potential OrbMol-v2 relaxed 40 shaken starts, with any groups turned, and no other isomer tried. DFT relaxed the shape that it has in the crystal's start, and the potential's lowest. They ended within 0.3 kJ/mol.", "ligand_atoms_at_bonding_distance": "Hf has 6 O (×2)", "dipole_D": 0.0, "symmetry_within_0.3_Å": {"symmetry_number": 1}, "lowest_modes_cm-1": "15 16 18 20 22 26 27 31 33 35 38 39", "structure_Å": "Hf 0.436 -0.560 -1.567; Hf -0.436 0.560 1.567; O -0.986 -1.119 -3.062; O -0.325 -2.457 -0.785; O 0.986 1.119 3.062; O 0.325 2.457 0.785; O 1.925 -1.534 -2.329; O 0.690 1.161 -2.408; O -1.925 1.534 2.329; O -0.690 -1.161 2.408; O -1.221 0.240 -0.356; O 1.221 -0.240 0.356; C -2.025 -3.115 -2.299; C 2.025 3.115 2.299; C -1.838 -2.077 -3.216; C -1.259 -3.258 -1.122; C 1.838 2.077 3.216; C 1.259 3.258 1.122; C -2.655 -2.012 -4.478; C -1.523 -4.404 -0.182; C 2.655 2.012 4.478; C 1.523 4.404 0.182; C 2.037 -3.813 -3.082; C 3.236 -1.934 -4.294; C 2.289 2.439 -3.654; C -0.066 2.051 -4.507; C -2.037 3.813 3.082; C -3.236 1.934 4.294; C -2.289 -2.439 3.654; C 0.066 -2.051 4.507; C -3.642 0.110 -0.255; C -2.471 2.266 -0.938; C 3.642 -0.110 0.255; C 2.471 -2.266 0.938; C 2.766 -2.477 -2.946; C 0.819 2.254 -3.279; C -2.766 2.477 2.946; C -0.819 -2.254 3.279; C -2.444 0.742 -0.955; C 2.444 -0.742 0.955; H -2.786 -3.865 -2.516; H 2.786 3.865 2.516; H -1.978 -1.997 -5.347; H -3.218 -1.065 -4.497; H -3.353 -2.853 -4.572; H -0.584 -4.948 0.002; H -1.851 -3.996 0.788; H -2.285 -5.097 -0.561; H 3.218 1.065 4.497; H 3.353 2.853 4.572; H 1.978 1.997 5.347; H 0.584 4.948 -0.002; H 1.851 3.996 -0.788; H 2.285 5.097 0.561; H 2.689 -4.575 -3.539; H 1.144 -3.689 -3.716; H 1.711 -4.175 -2.096; H 3.745 -0.968 -4.160; H 2.368 -1.778 -4.956; H 3.931 -2.634 -4.783; H 2.428 3.328 -4.290; H 2.649 1.553 -4.201; H 2.904 2.554 -2.748; H -1.115 1.912 -4.205; H 0.254 1.149 -5.054; H -0.006 2.918 -5.184; H -1.711 4.175 2.096; H -2.689 4.575 3.539; H -1.144 3.689 3.716; H -3.745 0.968 4.160; H -2.368 1.778 4.956; H -3.931 2.634 4.783; H -2.428 -3.328 4.290; H -2.649 -1.553 4.201; H -2.904 -2.554 2.748; H 1.115 -1.912 4.205; H -0.254 -1.149 5.054; H 0.006 -2.918 5.184; H -3.582 -0.988 -0.311; H -3.667 0.407 0.805; H -4.580 0.432 -0.735; H -1.562 2.666 -1.409; H -3.350 2.629 -1.495; H -2.523 2.646 0.092; H 3.582 0.988 0.311; H 3.667 -0.407 -0.805; H 4.580 -0.432 0.735; H 1.562 -2.666 1.409; H 3.350 -2.629 1.495; H 2.523 -2.646 -0.092; H 3.656 -2.624 -2.296; H 0.472 3.166 -2.743; H -3.656 2.624 2.296; H -0.472 -3.166 2.743; H -2.433 0.412 -2.009; H 2.433 -0.412 2.009"}, "HfC14H28O5 (the monomer)": {"search": "The learned potential OrbMol-v2 relaxed 56 shaken starts, with its groups turned and its ligands swung about the metal. DFT relaxed the shape that it has in the crystal's start, and the potential's lowest. The second ended lower, by 3.0 kJ/mol. A longer search with the potential, from another seed, then proposed a form. DFT relaxed that, which lowered it by 0.5 kJ/mol.", "net_unpaired_electrons": 0, "ligand_atoms_at_bonding_distance": "Hf has 5 O", "dipole_D": 2.92, "symmetry_within_0.3_Å": {"symmetry_number": 1, "is_chiral": true}, "lowest_modes_cm-1": "15 19 23 27 29 39 43 43 50 52 68 78", "structure_Å": "Hf -0.179 -0.099 0.010; O -0.985 -1.600 1.346; O 1.558 -0.790 1.049; O -0.885 -1.087 -1.498; O -1.392 1.203 0.767; O 1.021 1.086 -0.937; C 0.842 -2.470 2.569; C -0.524 -2.401 2.229; C 1.813 -1.666 1.967; C -1.526 -3.291 2.910; C 3.258 -1.775 2.366; C -1.842 0.039 -3.406; C 0.297 -1.301 -3.590; C -0.912 3.469 1.425; C -2.367 2.951 -0.582; C 3.104 2.106 -0.290; C 1.740 2.963 -2.247; C -1.060 -1.171 -2.903; C -1.932 2.512 0.813; C 2.165 1.739 -1.438; H 1.155 -3.180 3.334; H -1.067 -3.949 3.658; H -2.041 -3.900 2.150; H -2.294 -2.666 3.390; H 3.863 -2.010 1.476; H 3.605 -0.798 2.738; H 3.425 -2.538 3.135; H -2.041 -0.042 -4.487; H -1.266 0.961 -3.225; H -2.805 0.121 -2.879; H 0.842 -2.174 -3.200; H 0.901 -0.399 -3.400; H 0.178 -1.422 -4.678; H -1.331 4.483 1.521; H -0.016 3.518 0.786; H -0.610 3.120 2.423; H -3.091 2.237 -1.001; H -1.492 2.994 -1.252; H -2.836 3.947 -0.553; H 3.373 1.207 0.283; H 2.606 2.815 0.391; H 4.025 2.575 -0.671; H 1.221 3.685 -1.596; H 1.053 2.671 -3.056; H 2.614 3.462 -2.694; H -1.652 -2.087 -3.104; H -2.826 2.476 1.470; H 2.695 1.036 -2.116"}}}, "run_times": ["r²SCAN single point on a molecule, to choose its spin, in VASP (96 atoms): 79 s on 32 vCPUs (AMD EPYC).", "rev-vdW-DF2 relaxation of a crystal and its cell in VASP (96 atoms): 3,411 s on 16 vCPUs (AMD EPYC).", "rev-vdW-DF2 force constants of a crystal by finite differences in VASP, 5 runs (192 atoms): 3,248 to 5,589 s each on 16 vCPUs (AMD EPYC, Intel Xeon).", "phonons and free energies from the force constants, in Phonopy (96 atoms): 3 s on 4 vCPUs (Intel Xeon).", "single points on a crystal, up to r²SCAN+rVV10, in VASP (96 atoms): 454 s on 16 vCPUs (Intel Xeon).", "single points on a crystal, up to PBE0, in VASP (96 atoms): 4,464 s on 16 vCPUs (Intel Xeon).", "rev-vdW-DF2 single point on a molecule in its crystal's shape, in VASP (96 atoms): 223 s on 32 vCPUs (Intel Xeon).", "a search of a molecule's shapes, with the learned potential OrbMol-v2, 3 runs (48 to 96 atoms): 180 to 675 s each on 8 vCPUs (AMD EPYC, Intel Xeon).", "rev-vdW-DF2 relaxation of a molecule in VASP, 2 runs (96 atoms): 3,002 to 5,001 s each on 32 vCPUs (AMD EPYC, Intel Xeon).", "rev-vdW-DF2 force constants of a molecule by finite differences in VASP, 15 runs (96 atoms): 1,614 to 2,721 s each on 32 vCPUs (AMD EPYC, Intel Xeon).", "single points on a molecule, up to r²SCAN+rVV10, in VASP (96 atoms): 592 s on 32 vCPUs (Intel Xeon).", "single points on a molecule, up to PBE0, in VASP (96 atoms): 2,148 s on 32 vCPUs (Intel Xeon).", "r²SCAN single point on a molecule, to choose its spin, in VASP (48 atoms): 70 s on 16 vCPUs (Intel Xeon).", "rev-vdW-DF2 relaxation of a molecule in VASP, 3 runs (48 atoms): 1,008 to 1,883 s each on 16 vCPUs (AMD EPYC, Intel Xeon).", "rev-vdW-DF2 force constants of a molecule by finite differences in VASP, 8 runs (48 atoms): 1,944 to 2,949 s each on 16 vCPUs (AMD EPYC, Intel Xeon).", "single points on a molecule, up to r²SCAN+rVV10, in VASP (48 atoms): 796 s on 16 vCPUs (Intel Xeon).", "single points on a molecule, up to PBE0, in VASP (48 atoms): 1,006 s on 16 vCPUs (Intel Xeon)."]}